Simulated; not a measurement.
{"material": "amorphous SiO₂/largely crystalline HfO₂ with an oxide layer of 50% Be and 50% P", "family": "dipole layers between amorphous silica and largely crystalline hafnia", "design": {"dopant": "Be", "codopant": "P", "share": 50}, "added_cations_1e14_per_cm2": {"Be": 3.63, "P": 3.63}, "method": "Learned potentials made this structure. NEP89 quenched the two films, and PET-MAD relaxed them, and then, with every mass set to 25 u, melted the middle of the stack at 5000 K, held it at 3200 K for 4.5 ps, cooled it to 1400 K in 9 ps and then to 100 K, and relaxed it. r²SCAN at 500 eV (PAW, Γ point, dipole correction) then relaxed it for up to 12 steps, towards 0.12 eV/Å. Atoms tagged 0 stayed where the potentials put them, and those tagged 2 moved as one body. The undoped stacks' and crystalline oxides' values were calculated beforehand in the DFT code, with the same PAW files. A threshold shift is the vacuum step of a blank, which is the same stack with a layer of HfO₂, less this stack's. In trials with P alone, no chain of bonds joined the silica to the hafnia in 3 of 16 cells. The shift of such a cell is that of two separate faces with the oxide between them, and not of a bonded gate stack.", "check_against_measurements": "This method missed its check: for six elements, differences between mean shifts were 0.32 V off, where 0.25 was allowed and predicting no change gives 0.44. That supports a large change's direction, and not its size. The other quantities are unchecked. No measured shift was compared for Be. No measured shift was compared for P.", "limits": "There is no silicon channel, gate metal or fixed charge, and the layer was put at the interface by hand. The potentials have no explicit long-range electrostatics. PET-MAD's energies favour large dipoles more than r²SCAN's do, so it probably exaggerates differences between layers. The slab's free faces can set its gap. The melt's height is fixed by an assumed volume for each oxide, which the added thickness mostly repeats.", "note": "This is one small glass. Its step scatters from glass to glass by 0.6 to 1.2 V, depending on the layer, so only the mean of many is a prediction. A state's shares are as the DFT code divides it among the atoms, and another division would give other shares.", "zero_of_the_shifts": "The blank only adds HfO₂ to HfO₂, which should shift nothing, yet its vacuum step lies 0.26 ± 0.05 V from that of the stack with no layer, for an unknown cause. So the zero of these shifts is unsure by about that much, and those from the blank were mostly more negative than the measured ones. This layer's mean shift is negative from the blank and positive from the stack with no layer, so the calculation doesn't show which way it moves a threshold.", "threshold_shift_of_all_cells_V": {"mean": -0.254, "standard_error": 0.106, "cells": 126, "mean_from_the_stack_with_no_layer": 0.026}, "r2SCAN": {"vacuum_step_hafnia_less_silica_eV": 1.228, "slab_gap_eV": 2.615, "highest_filled_state_shares": {"Si": 0.0, "O": 0.95, "Hf": 0.04, "P": 0.0, "Be": 0.0}, "lowest_empty_state_shares": {"Si": 0.38, "O": 0.62, "Hf": 0.0, "P": 0.0, "Be": 0.0}, "threshold_shift_V": -2.844, "largest_force_left_eV_per_angstrom": 0.099, "dopants": {"Be": {"effective_coordination_number": 2.98, "oxygen_bond_angstrom": 1.533, "share_of_its_oxygens_on_Si": 0.08, "share_of_its_oxygens_on_Hf": 0.5}, "P": {"effective_coordination_number": 3.94, "oxygen_bond_angstrom": 1.531, "share_of_its_oxygens_on_Si": 0.19, "share_of_its_oxygens_on_Hf": 0.5}}, "Si_O_Si_bridges": 45, "oxygens_on_one_Si": 5, "O_O_bonds": 0}, "structure_from_the_learned_potentials": {"cell_angstrom": [10.5, 10.5, 29.0], "elements": "Si O Si O O O O O O Si O O O O Si Si O Si O Si O O O O Si O Si Si O O Si O O Si Si Si O O O Si O Si O O O Si Si Si Si O O O O O O O O O O O Si Si O O Si O O Si O O O O Hf O O O O O O O O O O O Hf Hf Hf O Hf O O O O O Hf Hf O O Hf O Hf O O O Hf O O O O Hf Hf O O Hf O O O O Hf Hf O O Hf Hf O O Hf O O Hf O O O Hf Hf O O O Hf O Hf O Hf O O P O O O O P O Be O P Be O O O O O O O Be Be P", "tags": "1110101011001010111000011000011000001001101011011110011011100010000111001111212221121112122211122121222212112221222121112112111221111221122122221111111111111111111111", "positions_angstrom": [[6.069, 9.681, 10.871], [10.206, 0.5, 10.228], [2.466, 8.898, 11.466], [9.895, 1.526, 6.208], [6.316, 1.912, 11.914], [2.95, 8.216, 5.486], [3.548, 8.018, 12.361], [3.954, 6.67, 8.91], [8.736, 2.85, 12.51], [9.636, 1.711, 13.225], [7.539, 0.433, 5.439], [5.524, 9.154, 5.411], [1.158, 7.982, 11.538], [8.316, 4.594, 7.851], [9.134, 10.084, 11.14], [4.426, 3.384, 8.734], [3.555, 1.846, 12.373], [7.271, 4.732, 9.112], [1.653, 2.113, 10.605], [0.412, 2.685, 6.751], [1.203, 8.597, 7.397], [1.874, 0.763, 8.375], [1.94, 2.366, 6.334], [7.809, 6.259, 9.771], [9.059, 7.047, 10.491], [10.326, 4.081, 6.186], [7.068, 9.426, 5.881], [8.041, 10.284, 8.48], [0.317, 2.795, 8.38], [5.652, 8.454, 9.91], [2.002, 1.459, 12.058], [9.375, 7.399, 7.431], [2.1, 6.208, 6.98], [9.219, 7.242, 5.814], [4.06, 9.236, 6.14], [2.875, 1.327, 7.185], [0.751, 1.875, 13.002], [3.12, 4.274, 8.405], [8.546, 5.795, 5.489], [7.227, 3.273, 12.027], [6.469, 9.351, 12.318], [1.636, 7.568, 6.207], [8.842, 8.484, 11.32], [5.764, 4.244, 8.38], [7.393, 3.848, 10.477], [4.816, 1.781, 11.336], [8.265, 1.59, 6.316], [4.246, 8.236, 9.126], [1.091, 6.399, 11.145], [4.518, 2.951, 10.276], [7.655, 10.266, 10.11], [0.289, 7.352, 5.281], [3.415, 0.221, 6.141], [10.015, 6.008, 11.33], [3.04, 8.918, 9.969], [9.588, 9.929, 8.145], [6.397, 4.118, 13.098], [4.947, 0.318, 10.606], [9.134, 0.276, 12.572], [7.849, 1.303, 7.895], [10.303, 8.498, 8.194], [2.657, 5.803, 8.455], [1.601, 5.943, 9.684], [7.112, 9.356, 7.513], [8.732, 4.411, 6.307], [4.313, 8.902, 7.692], [8.168, 8.371, 5.28], [0.807, 1.53, 9.362], [2.052, 10.332, 12.015], [10.231, 7.755, 9.578], [4.19, 2.051, 7.831], [7.878, 3.098, 5.815], [2.896, 2.64, 16.299], [4.864, 3.591, 16.623], [3.958, 6.107, 19.992], [8.348, 2.944, 19.574], [0.813, 4.303, 23.72], [4.273, 3.461, 19.819], [4.314, 4.303, 23.72], [0.814, 9.552, 23.72], [9.566, 1.894, 21.71], [8.679, 7.97, 19.261], [6.271, 5.709, 15.48], [7.814, 9.551, 23.719], [5.943, 10.421, 19.163], [2.343, 7.626, 16.338], [4.114, 5.055, 18.284], [4.315, 9.551, 23.72], [2.148, 10.01, 18.752], [6.065, 9.869, 21.9], [6.062, 1.896, 21.71], [9.565, 9.868, 21.899], [7.847, 0.366, 19.99], [3.74, 6.448, 16.947], [7.104, 6.991, 18.821], [2.563, 8.401, 23.291], [4.311, 7.111, 23.658], [2.492, 3.911, 17.9], [9.565, 3.152, 23.292], [6.115, 5.009, 18.487], [4.315, 5.736, 22.19], [7.816, 4.302, 23.72], [7.817, 7.11, 23.66], [4.316, 1.862, 23.667], [0.028, 7.589, 18.803], [2.564, 4.621, 21.902], [2.565, 9.438, 16.905], [3.97, 1.044, 15.609], [9.565, 4.616, 21.898], [6.065, 3.151, 23.293], [9.565, 8.401, 23.291], [2.685, 1.4, 18.072], [0.814, 7.11, 23.664], [4.316, 0.489, 22.194], [2.558, 7.147, 21.706], [0.161, 9.667, 18.572], [0.815, 1.861, 23.666], [4.165, 0.245, 20.012], [5.083, 4.397, 14.617], [9.609, 1.242, 19.365], [2.566, 1.899, 21.712], [6.139, 2.037, 18.486], [9.61, 4.58, 19.6], [2.564, 3.153, 23.295], [0.405, 3.049, 19.393], [1.052, 0.803, 20.111], [2.402, 2.579, 19.607], [6.066, 4.619, 21.902], [6.065, 7.144, 21.708], [6.383, 3.52, 19.836], [9.24, 5.638, 17.989], [0.616, 5.907, 20.04], [7.77, 5.409, 20.185], [7.816, 0.486, 22.193], [0.814, 5.738, 22.19], [8.718, 6.144, 15.391], [2.227, 7.263, 14.315], [7.814, 1.86, 23.662], [0.816, 0.489, 22.193], [2.118, 8.043, 19.242], [7.817, 5.736, 22.191], [9.568, 7.144, 21.708], [6.064, 8.402, 23.29], [2.566, 9.873, 21.903], [5.913, 8.472, 19.195], [7.352, 6.812, 15.505], [7.181, 7.502, 16.855], [9.467, 1.521, 17.321], [5.696, 10.016, 14.679], [4.329, 6.023, 13.562], [9.955, 2.316, 16.115], [9.335, 1.631, 14.816], [2.847, 7.121, 20.181], [0.616, 7.123, 16.975], [5.387, 0.469, 15.808], [9.3, 5.257, 16.502], [5.506, 10.269, 17.17], [6.352, 1.688, 15.806], [2.191, 5.822, 12.248], [3.233, 3.731, 14.665], [0.955, 2.2, 15.923], [9.511, 3.756, 16.134], [7.156, 7.777, 14.339], [6.465, 9.028, 13.82], [5.927, 2.528, 17.062], [3.08, 6.74, 13.186]]}, "structure_after_r2SCAN": {"cell_angstrom": [10.5, 10.5, 29.0], "elements": "Si O Si O O O O O O Si O O O O Si Si O Si O Si O O O O Si O Si Si O O Si O O Si Si Si O O O Si O Si O O O Si Si Si Si O O O O O O O O O O O Si Si O O Si O O Si O O O O Hf O O O O O O O O O O O Hf Hf Hf O Hf O O O O O Hf Hf O O Hf O Hf O O O Hf O O O O Hf Hf O O Hf O O O O Hf Hf O O Hf Hf O O Hf O O Hf O O O Hf Hf O O O Hf O Hf O Hf O O P O O O O P O Be O P Be O O O O O O O Be Be P", "tags": "1110101011001010111000011000011000001001101011011110011011100010000111001111212221121112122211122121222212112221222121112112111221111221122122221111111111111111111111", "positions_angstrom": [[6.086, 9.686, 10.9], [10.228, 0.527, 10.214], [2.482, 8.972, 11.402], [9.895, 1.526, 6.208], [6.362, 1.992, 11.952], [2.95, 8.216, 5.486], [3.631, 8.149, 12.224], [3.954, 6.67, 8.91], [8.831, 2.853, 12.459], [9.741, 1.757, 13.224], [7.539, 0.433, 5.439], [5.524, 9.154, 5.411], [1.189, 8.041, 11.506], [8.316, 4.594, 7.851], [9.168, 10.115, 11.156], [4.426, 3.384, 8.734], [3.599, 1.902, 12.377], [7.287, 4.734, 9.121], [1.715, 2.168, 10.554], [0.412, 2.685, 6.751], [1.203, 8.597, 7.397], [1.874, 0.763, 8.375], [1.94, 2.366, 6.334], [7.853, 6.252, 9.793], [9.105, 7.05, 10.517], [10.326, 4.081, 6.186], [7.068, 9.426, 5.881], [8.041, 10.284, 8.48], [0.317, 2.795, 8.38], [5.646, 8.487, 9.91], [2.066, 1.526, 12.016], [9.375, 7.399, 7.431], [2.1, 6.208, 6.98], [9.219, 7.242, 5.814], [4.06, 9.236, 6.14], [2.875, 1.327, 7.185], [0.828, 1.955, 12.935], [3.12, 4.274, 8.405], [8.546, 5.795, 5.489], [7.332, 3.312, 12.011], [6.572, 9.351, 12.31], [1.636, 7.568, 6.207], [8.893, 8.512, 11.294], [5.764, 4.244, 8.38], [7.469, 3.806, 10.428], [4.874, 1.827, 11.373], [8.265, 1.59, 6.316], [4.243, 8.241, 9.13], [1.161, 6.443, 11.174], [4.558, 2.953, 10.267], [7.676, 10.286, 10.106], [0.289, 7.352, 5.281], [3.415, 0.221, 6.141], [10.083, 6.04, 11.364], [3.014, 8.97, 9.883], [9.588, 9.929, 8.145], [6.605, 4.281, 13.021], [4.993, 0.353, 10.656], [9.216, 0.309, 12.588], [7.849, 1.303, 7.895], [10.303, 8.498, 8.194], [2.657, 5.803, 8.455], [1.613, 5.953, 9.689], [7.112, 9.356, 7.513], [8.732, 4.411, 6.307], [4.313, 8.902, 7.692], [8.168, 8.371, 5.28], [0.826, 1.547, 9.371], [2.073, 10.405, 11.93], [10.256, 7.733, 9.558], [4.19, 2.051, 7.831], [7.878, 3.098, 5.815], [3.225, 2.989, 16.224], [5.263, 3.951, 16.544], [4.562, 6.537, 19.849], [8.882, 3.303, 19.495], [1.378, 4.701, 23.597], [4.807, 3.836, 19.695], [4.879, 4.702, 23.597], [1.379, 9.951, 23.598], [10.131, 2.292, 21.588], [9.089, 8.215, 19.101], [6.629, 6.129, 15.229], [8.379, 9.95, 23.597], [6.443, 10.91, 19.043], [2.776, 7.94, 16.268], [4.588, 5.38, 18.187], [4.88, 9.95, 23.597], [2.575, 10.323, 18.56], [6.63, 10.268, 21.778], [6.628, 2.294, 21.588], [10.13, 10.267, 21.777], [8.369, 0.741, 19.874], [4.18, 6.703, 16.774], [7.386, 7.394, 18.892], [3.128, 8.8, 23.168], [4.876, 7.51, 23.535], [2.948, 4.233, 17.832], [10.13, 3.55, 23.17], [6.6, 5.387, 18.364], [4.88, 6.135, 22.067], [8.381, 4.701, 23.598], [8.382, 7.509, 23.538], [4.881, 2.26, 23.544], [0.461, 7.897, 18.705], [3.129, 5.019, 21.779], [2.987, 9.787, 16.692], [4.367, 1.467, 15.455], [10.13, 5.014, 21.775], [6.63, 3.55, 23.171], [10.13, 8.799, 23.169], [3.131, 1.707, 17.902], [1.379, 7.508, 23.542], [4.881, 0.888, 22.072], [3.124, 7.546, 21.584], [0.616, 9.977, 18.483], [1.38, 2.26, 23.543], [4.689, 0.819, 19.893], [5.399, 4.737, 14.586], [10.136, 1.599, 19.322], [3.131, 2.298, 21.59], [6.688, 2.468, 18.335], [10.184, 4.897, 19.513], [3.129, 3.552, 23.172], [0.972, 3.371, 19.355], [1.618, 1.112, 19.992], [2.986, 2.844, 19.515], [6.631, 5.018, 21.78], [6.63, 7.543, 21.586], [6.941, 3.928, 19.733], [9.938, 5.832, 17.843], [1.159, 6.282, 19.931], [8.298, 5.754, 20.057], [8.381, 0.885, 22.07], [1.379, 6.137, 22.068], [9.083, 6.45, 15.375], [2.521, 7.387, 14.286], [8.38, 2.259, 23.54], [1.381, 0.887, 22.071], [2.662, 8.361, 19.04], [8.382, 6.134, 22.068], [10.133, 7.543, 21.586], [6.629, 8.8, 23.168], [3.131, 10.271, 21.78], [6.288, 8.974, 19.114], [7.742, 7.161, 15.493], [7.502, 7.722, 16.885], [9.925, 1.835, 17.288], [6.069, 10.426, 14.555], [4.602, 6.22, 13.322], [10.28, 2.578, 16.014], [9.596, 1.749, 14.825], [3.413, 7.518, 20.052], [1.024, 7.558, 16.855], [5.775, 0.892, 15.683], [9.683, 5.476, 16.397], [5.911, 10.715, 17.05], [6.75, 2.104, 15.645], [2.328, 5.933, 12.23], [3.537, 4.124, 14.611], [1.277, 2.555, 15.754], [9.716, 3.974, 15.934], [7.666, 8.245, 14.424], [6.796, 9.322, 13.837], [6.386, 2.933, 16.931], [3.283, 6.866, 13.104]]}, "run_times": ["melt and quench of 2 cells with the learned potential PET-MAD, 64 runs (166 atoms): 2,256 to 5,092 s each on 4 vCPUs (AMD EPYC, Intel Xeon).", "r²SCAN relaxation, 126 runs (166 atoms): 120 to 810 s each on 16 vCPUs (AMD EPYC, Intel Xeon).", "HSE06 single point, 4 runs (166 atoms): 592 to 668 s each on 16 vCPUs (AMD EPYC, Intel Xeon)."]}